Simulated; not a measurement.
{"material": "amorphous Zr₆₀Si₄₀", "family": "amorphous metals", "design": {"base": "Zr", "second": "Si", "second_percent": 40, "third": null, "third_percent": 0, "fourth": null, "fourth_percent": 0}, "nominal_atomic_percent": {"Si": 40.0, "Zr": 60.0}, "method": "The learned potential PET-MAD-S 1.6 cooled 6 melts of about 100 atoms (starting temperature 2400 to 2800 K) at 26 to 30 K/ps, with its pressure corrected to DFT's, to 45% of their starting temperature, and then to 300 K in a few ps. r²SCAN then relaxed each glass's atoms and volume at 0 K. So fast a quench leaves more disorder than a real glass has, and the composition may really crystallise or unmix. VASP then calculated the cells in r²SCAN at one k-point, without spin. A cell counts as relaxed if no force is over 0.15 eV/Å. For the moduli, our DFT code relaxed the atoms of each cell further, to a tolerance of 0.01 eV/Å, in r²SCAN at one k-point, at VASP's volume and with spin treated as in VASP. In the cells that gave moduli, no atom moved by more than 0.09 Å. Our DFT code then relaxed the atoms again under each of six strains, at ±1%. A cell gives no moduli if an atom then moves by over 0.15 Å. The cells that stay elastic may be stiffer than the others. A standard error from two or three cells can be far too small. One k-point is coarse for a metal, so a finer mesh could move the moduli either way. The moduli are Voigt's averages, an upper bound. Neighbours are counted within the mean of their solid-angle shells, and their means are over the atoms. The mean bond length averages each kind of bond's median. The formation energy is from the elements' crystals and molecules, whose runs had their own cutoff and k-meshes, with no correction.", "check_against_measurements": {"summary": "Against measurements on amorphous metals, this method's mean error, and its root-mean-square error in a change, were: density 3% high and 9% (31 cases); Young's modulus 9% low and 17% (58 cases, and 2 with no value). Over amorphous materials of all sorts, they were 1% high and 2% for 50 bond lengths, and 1% high and 13% for 53 coordination numbers. No formation energy or thermal conductivity was compared. Magnetisations were compared almost only for alloys rich in Fe, Co and Ni. The spins start parallel, so a dilute alloy can keep a moment here and really be no ferromagnet, as Co₄₅Y₅₅ did, with 0.12 T. Moduli for which DFT relaxed the atoms under strain, as here, weren't compared with measurements. In those that were, a learned potential proposed how the atoms shift, which relaxes them less fully, and so gives stiffer values. So this record's method is probably further below measured moduli, on average, than that comparison shows.", "properties": {"density": {"bar": "missed, with an error in a change of 9%, against a bar of 5.5% and 80% for predicting no change", "least_change_taken_as_resolved": "10%"}, "Young's modulus": {"bar": "unchecked", "least_change_taken_as_resolved": "22%"}}}, "caution": "Some of these results are doubtful; see the notes after them.", "density_g_per_cm3": {"mean": 5.654, "standard_error": 0.012, "cells": 6}, "youngs_modulus_gpa": {"mean": 122.217, "standard_error": 4.494, "cells": 3}, "mean_coordination": {"mean": 11.757, "standard_error": 0.077, "cells": 6}, "mean_bond_length_angstrom": {"mean": 3.017, "standard_error": 0.005, "cells": 6}, "formation_energy_ev_per_atom": {"mean": -0.624, "standard_error": 0.006, "cells": 6}, "reuss_lower_bound_on_youngs_modulus_gpa": 115.027, "neighbours": {"Si": {"Si": {"number": 1.742, "median_distance_angstrom": 2.793}, "Zr": {"number": 8.008, "median_distance_angstrom": 2.82}}, "Zr": {"Si": {"number": 5.339, "median_distance_angstrom": 2.82}, "Zr": {"number": 7.756, "median_distance_angstrom": 3.323}}}, "notes_on_the_results": {"remarks": ["Cell 3 gave no elastic constants. An atom moved by over 0.15 Å under a strain of 1%, which doesn't count as elastic.", "Cell 4 gave no elastic constants. An atom moved by over 0.15 Å under a strain of 1%, which doesn't count as elastic.", "Cell 5 gave no elastic constants. An atom moved by over 0.15 Å under a strain of 1%, which doesn't count as elastic.", "For Si–Si, over half of the pairs counted lie more than 0.4 Å beyond the sum of their covalent radii, so the figures may take in near contacts as well as bonds."]}, "run_times": ["tight r²SCAN relaxation in our DFT code, 6 runs (100 atoms): 22 to 27 s each on 16 vCPUs (AMD EPYC).", "r²SCAN relaxations in our DFT code at a strain of each sign, 25 runs (100 atoms): 33 to 104 s each on 16 vCPUs (AMD EPYC, Intel Xeon)."]}